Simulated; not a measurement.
{"formula": "C14H10N2O4S", "space_group": "P-1", "property": "spin–orbit splittings at the band edges", "method": {"name": "r²SCAN with spin–orbit coupling", "program": "dft", "known_error": "In our tests on 11 semiconductors with no atom heavier than tellurium, r²SCAN's split-off energies were typically 5% under the measured ones (in Carrier and Wei, arXiv:cond-mat/0403409), while its gaps are usually too narrow, and its spin splittings have had only one test against measurement (Sakano et al., arXiv:1205.3005)."}, "notes": ["The bands, and so the gap, were made self-consistent with spin–orbit coupling, with no atom moved.", "The crystal has an inversion, which with time reversal keeps every level twofold, so no band's spins are split.", "Coordinates of k are in the reciprocal axes of the conventional cell.", "The remaining notes are on the crystal's structure and ground state.", "In a crystal of molecules, the gap in r²SCAN+rVV10 was typically 35 to 45% narrower than by G₀W₀ in our tests."], "values": {"r²SCAN_gap_without_the_coupling_eV": 2.32, "r²SCAN_gap_with_the_coupling_eV": 2.32, "valence_top_at": "Γ", "conduction_bottom_at": "zone-boundary point k = (0, 0, 0.5)", "valence_spin_splitting_meV": 0, "valence_spin_splitting_coefficient_α_eV_Å": 0, "conduction_spin_splitting_meV": 0, "conduction_spin_splitting_coefficient_α_eV_Å": 0}, "structure": {"cell": {"a": 7.742, "b": 7.878, "c": 11.271, "alpha": 78.99, "beta": 88.65, "gamma": 68.62}, "sites": [["C", "2i", 0.0114, 0.1152, 0.3228], ["C", "2i", 0.1005, 0.2553, 0.5132], ["C", "2i", 0.0846, 0.7036, 0.5178], ["C", "2i", 0.1258, 0.775, 0.6127], ["C", "2i", 0.1955, 0.0782, 0.354], ["C", "2i", 0.1994, 0.4281, 0.1057], ["C", "2i", 0.2064, 0.6038, 0.0605], ["C", "2i", 0.2393, 0.1482, 0.4486], ["C", "2i", 0.2551, 0.2936, 0.0355], ["C", "2i", 0.2692, 0.6526, 0.9474], ["C", "2i", 0.3171, 0.3368, 0.9198], ["C", "2i", 0.3242, 0.5159, 0.8789], ["C", "2i", 0.3811, 0.2346, 0.8252], ["C", "2i", 0.425, 0.3479, 0.7322], ["H", "2i", 0.0236, 0.9428, 0.7485], ["H", "2i", 0.1356, 0.3052, 0.5888], ["H", "2i", 0.1507, 0.4006, 0.1953], ["H", "2i", 0.1946, 0.6208, 0.4682], ["H", "2i", 0.2494, 0.1574, 0.0691], ["H", "2i", 0.2749, 0.7889, 0.9175], ["H", "2i", 0.3041, 0.994, 0.3043], ["H", "2i", 0.3828, 0.1197, 0.4726], ["H", "2i", 0.3936, 0.0934, 0.8256], ["H", "2i", 0.4759, 0.3261, 0.6442], ["O", "2i", 0.0902, 0.7024, 0.2358], ["O", "2i", 0.1583, 0.8957, 0.0967], ["O", "2i", 0.3807, 0.8473, 0.7201], ["O", "2i", 0.4755, 0.6521, 0.5622], ["N", "2i", 0.1477, 0.7429, 0.1359], ["N", "2i", 0.3976, 0.5182, 0.7644], ["S", "2i", 0.3586, 0.7134, 0.6579]], "relaxed_in": "r²SCAN+rVV10", "starting_structure": "a measured one from the Crystallography Open Database"}, "ground_state": {"method": "r²SCAN+rVV10", "program": "dft", "energy_above_hull_meV_per_atom": 363, "magnetic_order": "none"}, "notes_on_the_results": {"notes": ["Without the coupling, neither edge is a threefold level that lies clear of the other bands, so no split-off energy is given.", "The remaining notes are on the crystal's structure and ground state.", "Its volume ends 7% smaller than in the measured structure from which it began. The calculation leaves out thermal and zero-point expansion."]}, "run_times": {"this_property": ["r²SCAN single point, 2 runs (62 atoms): 15 s (18 k-points) and 33 s (75 k-points) on 16 vCPUs (Intel Xeon).", "r²SCAN single point with band energies, 2 runs (62 atoms, 18 k-points): 20 s (bands at 45 k-points) and 57 s (bands at 95 k-points) on 16 vCPUs (Intel Xeon).", "r²SCAN+SOC single point with band energies (62 atoms, 18 k-points, with a search for the band edges over many further k-points): 45 s on 16 vCPUs (Intel Xeon).", "Together these used 45 vCPU-minutes."]}}